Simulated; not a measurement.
{"formula": "CaY4Ag5", "space_group": "P4/mmm", "property": "optical response and colour of a metal", "method": {"name": "r²SCAN", "program": "dft", "known_error": "In our tests on 21 metals, its reflectance near 633 nm missed the measured one by 4 percentage points in the median, but by 19 to 28 in copper, TiN and AuAl₂, and in an earlier test by 38 in VN."}, "notes": ["The spectrum is that of independent particles, without local fields or spin–orbit coupling. The free electrons' damping isn't calculated, but taken as 0.1 eV. The transitions between bands are smeared by 0.1 eV, and their lifetimes, which would smooth peaks and dips, are left out.", "A reflectance is a flat surface's at normal incidence, and the colour is that of its mirror reflection in daylight. They and ε are means over polarisations. The film is free-standing and has that mean ε, and the sunlight is AM1.5G. The sphere is far smaller than the wavelength, and a value for a range is a mean over photon energy.", "r²SCAN puts the filled d bands of Ag too high, so any transitions from them begin too low, in a true metal by some tenths of an eV.", "The lowest plasmon is taken as the first energy at which ε₁ rises through zero with an ε₂ under 2, or under 5 if that zero is sharp. The strongest peak of energy loss can lie far higher. Over 8 eV ε₁ often grazes zero, so the plasmon can be many eV wide, and another zero could have counted. Its energy hasn't been tested against measurement."], "values": {"unscreened_plasma_energy_of_free_electrons_eV": 4.47, "least_unscreened_plasma_energy_over_polarisations_eV": 3.88, "polarisation_of_plasmon_and_onset": "across c", "lowest_plasmon_eV": 11.26, "interband_onset_eV": null, "reflectance_percent": {"450 nm": 36, "550 nm": 38, "633 nm": 55, "650 nm": 59}, "permittivity_at_633_nm": {"ε1": -4.4, "ε2": 5.4}, "interband_ε2": {"0.5 eV": 89, "0.75 eV": 47, "1 eV": 19, "1.25 eV": 8.8, "1.5 eV": 6.4, "2 eV": 5.1, "3 eV": 5.8, "5 eV": 4.6}, "plasmonic_quality_−ε1/ε2_at_633_nm": 0.8, "colour_CIELAB": {"L*": 71, "a*": 10, "b*": 8, "C*": 13}, "sunlight_absorbed_by_an_opaque_piece_percent": 36, "daylight_through_a_10_nm_film_percent": 56, "width_of_hyperbolic_range_eV": 0.0, "absorption_of_a_small_sphere_in_water_um2_per_um3": {"400 to 700 nm": 36, "700 to 1350 nm": 6.7}, "mean_interband_ε2_from_800_to_2500_nm": 29}, "structure": {"cell": {"a": 3.629, "c": 18.29}, "sites": [["Ca", "1a", 0, 0, 0], ["Y", "2g", 0, 0, 0.2023], ["Y", "2g", 0, 0, 0.4012], ["Ag", "1d", 0.5, 0.5, 0.5], ["Ag", "2h", 0.5, 0.5, 0.1089], ["Ag", "2h", 0.5, 0.5, 0.3012]], "relaxed_in": "r²SCAN", "starting_structure": "a calculated one from the Open Quantum Materials Database"}, "ground_state": {"method": "r²SCAN", "program": "dft", "energy_above_hull_meV_per_atom": 6, "magnetic_order": "none"}, "notes_on_the_results": {"notes": ["The free electrons' plasma energy is 4.47 eV (4.7 across c and 3.9 along c). The plasmon is given for light polarised across c, where the crystal conducts best. That polarisation's ε₁ first rises through zero at 3.06 eV, but with an ε₂ of 5.6 that is too damped to count as a plasmon. The lowest zero that is sharp, or has little loss, is the plasmon at 11.26 eV.", "Up to 8 eV, the mean ε₂ of the transitions between bands has local peaks of 6.4 at 2.6 eV, 7.3 at 4.2 eV and 6.7 at 6.0 eV. For light polarised across c, the ε₂ of the transitions between bands is already over 1 at 0.3 eV, the lowest energy that is looked at, so no onset is given. A clear window, in which it stays under 1 just above the plasmon, is looked for only where the plasmon lies under 5 eV.", "Between 0.5 and 5 eV, a small sphere of it in water absorbs with its most prominent peak at 2.09 eV, where its cross-section for each volume is 41 μm² per μm³ and ε is −2.7 + 5.1i for the polarisation that absorbs most. By 5 eV that cross-section has risen further, to 82. The sphere's plasmon needs ε₁ near −3.5 and a small ε₂.", "From 2.73 eV to 2.86 eV, ε₁ is negative for one polarisation and positive for another, and that is the widest of several such stretches. But to count as hyperbolic it has to be larger in size than ε₂ in both, and no such range is 0.05 eV wide. Within that stretch it comes nearest at 2.80 eV, where ε is −0.31 + 6.3i across c and 0.02 + 6.4i along c."]}, "run_times": {"this_property": ["r²SCAN single point with independent-particle optics (10 atoms, 288 k-points, 171 bands, k·p interpolation between the k-points): 2.2 min on 4 vCPUs (AMD EPYC)."]}}